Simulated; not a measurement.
{"formula": "TaCuZn", "space_group": "I4mm", "property": "optical response and colour of a metal", "method": {"name": "r²SCAN", "program": "dft", "known_error": "In our tests on 21 metals, its reflectance near 633 nm missed the measured one by 4 percentage points in the median, but by 19 to 28 in copper, TiN and AuAl₂, and in an earlier test by 38 in VN."}, "notes": ["The spectrum is that of independent particles, without local fields or spin–orbit coupling. The free electrons' damping isn't calculated, but taken as 0.1 eV. The transitions between bands are smeared by 0.1 eV, and their lifetimes, which would smooth peaks and dips, are left out.", "A reflectance is a flat surface's at normal incidence, and the colour is that of its mirror reflection in daylight. They and ε are means over polarisations. The film is free-standing and has that mean ε, and the sunlight is AM1.5G. The sphere is far smaller than the wavelength, and a value for a range is a mean over photon energy. The dip is the lowest clear local minimum from 390 to 750 nm, and its place is only rough.", "r²SCAN puts the filled d bands of Cu too high, so any transitions from them begin too low, in a true metal by some tenths of an eV.", "The lowest plasmon is taken as the first energy at which ε₁ rises through zero with an ε₂ under 2, or under 5 if that zero is sharp. The strongest peak of energy loss can lie far higher. Over 8 eV ε₁ often grazes zero, so the plasmon can be many eV wide, and another zero could have counted. Its energy hasn't been tested against measurement."], "values": {"unscreened_plasma_energy_of_free_electrons_eV": 6.03, "least_unscreened_plasma_energy_over_polarisations_eV": 4.72, "polarisation_of_plasmon_and_onset": "across c", "lowest_plasmon_eV": 17.98, "interband_onset_eV": null, "reflectance_percent": {"450 nm": 42, "550 nm": 41, "633 nm": 50, "650 nm": 52}, "permittivity_at_633_nm": {"ε1": -1.9, "ε2": 11}, "dip_in_reflectance": {"wavelength_nm": 520, "reflectance_percent": 40}, "interband_ε2": {"0.5 eV": 72, "0.75 eV": 48, "1 eV": 23, "1.25 eV": 17, "1.5 eV": 14, "2 eV": 11, "3 eV": 15, "5 eV": 12}, "plasmonic_quality_−ε1/ε2_at_633_nm": 0.16, "colour_CIELAB": {"L*": 71, "a*": 7, "b*": 1, "C*": 7}, "sunlight_absorbed_by_an_opaque_piece_percent": 40, "daylight_through_a_10_nm_film_percent": 37, "width_of_hyperbolic_range_eV": 0.0, "absorption_of_a_small_sphere_in_water_um2_per_um3": {"400 to 700 nm": 17, "700 to 1350 nm": 6.3}, "mean_interband_ε2_from_800_to_2500_nm": 33}, "structure": {"cell": {"a": 2.812, "c": 10.858}, "sites": [["Ta", "2a", 0, 0, 0], ["Cu", "2a", 0, 0, 0.3261], ["Zn", "2a", 0, 0, 0.6823]], "relaxed_in": "r²SCAN", "starting_structure": "a calculated one from the Alexandria database"}, "ground_state": {"method": "r²SCAN", "program": "dft", "energy_above_hull_meV_per_atom": 75, "magnetic_order": "none"}, "notes_on_the_results": {"notes": ["The free electrons' plasma energy is 6.03 eV (6.6 across c and 4.7 along c). The plasmon is given for light polarised across c, where the crystal conducts best. That polarisation's ε₁ first rises through zero at 2.21 eV, but with an ε₂ of 10 that is too damped to count as a plasmon. The lowest zero that is sharp, or has little loss, is the plasmon at 17.98 eV.", "Up to 8 eV, the mean ε₂ of the transitions between bands has local peaks of 73 at 0.5 eV and 17 at 3.3 eV. For light polarised across c, the ε₂ of the transitions between bands is already over 1 at 0.3 eV, the lowest energy that is looked at, so no onset is given. A clear window, in which it stays under 1 just above the plasmon, is looked for only where the plasmon lies under 5 eV.", "At 633 nm, by axis, ε is −4.6 + 10i across c and 3.7 + 13i along c. Depending on the polarisation, it reflects 54% across c and 42% along c, a contrast of 12 points.", "Between 0.5 and 5 eV, a small sphere of it in water absorbs with its most prominent peak at 2.11 eV, where its cross-section for each volume is 19 μm² per μm³ and ε is −1.7 + 10i for the polarisation that absorbs most. By 5 eV that cross-section has risen further, to 46. The sphere's plasmon needs ε₁ near −3.5 and a small ε₂.", "From 4.12 eV to 4.75 eV, ε₁ is negative for one polarisation and positive for another, and that is the widest of several such stretches. But to count as hyperbolic it has to be larger in size than ε₂ in both, and no such range is 0.05 eV wide. Within that stretch it comes nearest at 4.44 eV, where ε is −0.49 + 12i across c and 3.6 + 11i along c."]}, "run_times": {"this_property": ["r²SCAN single point with independent-particle optics (3 atoms, 1,600 k-points, 43 bands, k·p interpolation between the k-points): 54 s on 4 vCPUs (Intel Xeon)."]}}